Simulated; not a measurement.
{"formula": "K4NdDy3Te8", "space_group": "R-3m", "property": "vacancy", "of": {"defect": "Te vacancy", "site": ["Te", "18h", 0.1632, 0.8368, 0.0953], "charge": 0}, "method": {"name": "r²SCAN+rVV10 supercell, relaxed in a fixed cell", "program": "our DFT code", "known_error": "In 25 pure metals the vacancy's energy was 0.3 eV from the measured one on average and up to 1.1 eV off, and five vacancies other than O's in compounds with a gap were 0.2 to 1.1 eV too low; no alloy or metallic compound was checked, and of magnetic compounds only two oxides, whose O vacancies were 0.3 and 0.9 eV too high."}, "notes": ["It is in a supercell of 64 atoms that repeats every 13.2 Å.", "In the compound the chemical potential of Te is at most its element's, and wherever it is lower, the vacancy costs less by as much.", "This functional tends to spread electrons that may really be localised, with a distortion and a deep level, and no starting structure was made to localise a single one.", "Only the neutral defect was calculated, though in a crystal with a gap a charged one may cost less.", "An element's sites are numbered in the order in which the structure lists them.", "The values leave out spin–orbit coupling.", "The remaining notes are on the crystal's structure and ground state.", "Nd and Dy are calculated as trivalent, with their 4f electrons held in the core, so those moments and levels are left out. Their PAW files are pslibrary's, regenerated with an added f projector that was set by agreement with VASP.", "The gap in r²SCAN+rVV10 is typically 20 to 30% too narrow, by our tests.", "With spin–orbit coupling a gap in r²SCAN+rVV10 is usually too narrow, so it needn't be nearer the real one than the gap without.", "The ground state's values with spin–orbit coupling are our DFT code's without it, plus the changes that VASP finds in r²SCAN, since our DFT code can't add it with our PAW files that hold 4f electrons in the core."], "caution": "The crystal's structure or ground state is in some doubt; see the notes after the results.", "structure": {"cell": {"a": 8.97, "c": 24.311}, "sites": [["K", "3a", 0, 0, 0], ["K", "9e", 0.5, 0, 0], ["Nd", "3b", 0, 0, 0.5], ["Dy", "9d", 0.5, 0, 0.5], ["Te", "6c", 0, 0, 0.2368], ["Te", "18h", 0.1632, 0.8368, 0.0953]], "relaxed_in": "r²SCAN+rVV10", "starting_structure": "a calculated one from the Alexandria database"}, "values": {"formation_energy_with_its_atom_put_in_its_element_eV": 4.33, "the_same_with_no_atom_moved_eV": 4.51, "element_as": "trigonal Te (space group P3_121)", "change_of_net_moment_without_4f_moments_muB": null}, "ground_state": {"method": "r²SCAN+rVV10", "program": "our DFT code", "energy_above_hull_meV_per_atom": 2, "magnetic_order_without_4f_moments": "none"}, "notes_on_the_results": {"notes": ["Of the sites that DFT relaxed, the cheapest is Te2.", "Relaxing moves the nearest atoms: 2 Dy by 0.18 Å outwards; 1 Nd by 0.11 Å outwards; 3 K by 0.04 Å inwards on average.", "It has a moment of 1.00 μB. This cell's electrons don't divide between the spins in whole numbers, as a lone defect's would, so its moment is unsure. The crystal's gap in r²SCAN+rVV10 is 1.52 eV, and the vacancy leaves 1.0 electrons in it, about 0.9 eV above the valence band, and 1.0 electrons in the conduction band or near it. Electrons or holes crowd the band of so small a cell, and an estimate of that, 0.05 eV, has been taken off the energy. Even so, the vacancy's energy can lie 0.5 eV from a lone one's.", "A learned potential (PET-OMat) gave DFT its first guesses, and found no other low minimum by pushing the atoms around this vacancy. Also relaxed: Te1, 0.04 eV higher (its largest move is Dy's 0.18 Å and its highest filled level lies about 1.0 eV above the valence band).", "The 4f electrons of Nd and Dy are held in the core, so a vacancy's electrons or holes can't change their number here. If they do in the real crystal, the vacancy takes less energy.", "The remaining notes are on the crystal's structure and ground state.", "The ground state's band edges weren't searched for again with spin–orbit coupling, so its gap with that may be too wide."]}, "run_times": {"this_property": ["The learned potential PET-OMat, relaxations of a supercell with a vacancy (63 atoms, 2 defect positions): 37 s on 16 vCPUs (AMD EPYC).", "Our DFT code, r²SCAN+rVV10 relaxation in a fixed cell, 5 runs (4 k-points): from 30 s (64 atoms, 4 steps) to 76 s (63 atoms, spin-polarised, 6 steps) on 16 vCPUs, summing to 4.1 min.", "Our DFT code, r²SCAN+rVV10 single point, 8 runs (63 atoms, spin-polarised): from 45 s (4 k-points) to 5.6 min (2×2×2 k-mesh) on 16 vCPUs, summing to 23 min.", "Our DFT code, r²SCAN+rVV10 single point, 2 runs (16 atoms): 17 s (16 k-points) and 28 s (32 k-points) on 4 vCPUs (Intel Xeon).", "Together these used 7.4 vCPU-hours.", "Its runs, timed or not, include those on the perfect crystal, but not any shared ones behind its element's energy."]}}